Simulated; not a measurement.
{"reaction": "GeMe3I → GeMe3 + I", "what": "Loss of I from iodotrimethylgermane as a radical, in the gas", "ligands": {"Me": "methyl"}, "about": "Each species is calculated as one uncharged molecule in vacuum, in its lowest form found, whatever its form in a real solid, liquid or vapour. Molecules are chosen to fill series, and some have never been made.", "series": ["Loss of I from MMe3I as a radical, in the gas", "Loss of X from GeMe3X as a radical, in the gas", "Loss of I from GeIZ3 as a radical, in the gas"], "method": {"program": "The DFT code, in Gaussian basis sets, with all electrons and scalar relativity (X2C).", "structures": "Shapes, conformers and spins were searched with the learned potential OrbMol-v2. The lowest few of each spin were then relaxed in PBE0-D3(BJ), which also gave the harmonic vibrations. That used x2c-TZVPPall on C and H, and the energies' basis on other atoms.", "energies": "Single points on those structures, each with a search for lower electronic states, in x2c-TZVPPall (quadruple zeta from K on) with added diffuse functions, and with no counterpoise correction. Open shells are unrestricted, and so is a singlet where that lowers it. Each species has the spin that is lowest in ωB97M-V, which is the main method. ωB97M(2) is a double hybrid.", "CCSD(T)": "On restricted Hartree–Fock orbitals, in x2c-TZVPPall, plus MP2's change on going to x2c-QZVPPall with added diffuse functions. Hf to Hg instead have cc-pwCVTZ-PP and cc-pwCVQZ-PP, with core potentials. The valence is correlated, with any shells just under it, and the rest is frozen. It isn't extrapolated to a complete basis.", "thermal_terms": "An ideal gas at 1 bar, of rigid rotors with PBE0-D3(BJ)'s unscaled harmonic vibrations. The entropy of modes under about 100 cm⁻¹ is damped by Grimme's formula. Only one conformer counts, so entropies and free energies of floppy molecules are rough. All the methods share these terms, and the spin–orbit shift.", "charges_and_bond_orders": "Intrinsic charges and spin populations come from the DFT code's own form of intrinsic atomic orbitals, and bond orders are Wiberg–Mayer indices in similar orbitals.", "spin_orbit_coupling": "Its shift is that of self-consistent two-component PBE0, in a triple-zeta basis with spin–orbit core potentials on heavy atoms. A light degenerate radical has its first-order lowering instead, and a free F, Cl or Br atom has its hydride's shift plus that lowering (an atom's from the DFT code's built-in PBE atom)."}, "check_against_measurements": "On 36 measured main-group bond enthalpies (nearly all to H, halogens or alkyls, and none of them to Ga or In), ωB97M-V is off by a mean of 10 kJ/mol (3.1%), and passes the marks that were set beforehand. Its changes between like molecules are 18% off, and 40 of the 40 clear ones have the right sign. The other methods' mean errors are PBE0-D3(BJ) 4.7% on 39, r²SCAN-D4 5.4% on 39, ωB97M(2) 3.3%, CCSD(T) 3.3% on 38. Cases that the two ωB97M functionals were probably fitted to don't count for those.", "check_of_the_search": "Of 139 random reactions that were searched again, with 2.5 times the effort and other random starts, 0 of 263 species and 2 of 32 saddles came out over 4 kJ/mol lower. The largest fall in a barrier was 41 kJ/mol (13%). The reaction enthalpies moved by a mean of 0.1 kJ/mol (0.04%). That leaves out 1 whose repeat hadn't ended.", "products_less_reactants": {"enthalpy_at_298_K_kJ_per_mol": {"ωB97M-V": 296.1, "PBE0-D3(BJ)": 305.9, "r²SCAN-D4": 299.1, "ωB97M(2)": 311.8, "CCSD(T)": 309.6}, "agreement": "The 5 values agree on its sign. They span 16 kJ/mol, or 5% of ωB97M-V's.", "its_parts_kJ_per_mol": {"ωB97M-V electronic energy": 332.0, "spin–orbit shift": -31.7, "PBE0-D3(BJ) zero-point energy": -6.0, "heating to 298 K": 1.9}, "PBE0-D3(BJ)_entropy_at_298_K_J_per_mol_K": 136, "ωB97M-V_Gibbs_energy_at_1_bar_kJ_per_mol": {"298 K": 256, "500 K": 228, "700 K": 201}, "D3(BJ)_dispersion's_part_of_PBE0's_value_kJ_per_mol": 10.4}, "the_broken_bond_in_PBE0-D3(BJ)": {"ligand": "I", "distances_Å": {"Ge–I": 2.548}, "bond_order": 0.9, "relaxed_force_constant_N_per_m": 149, "ligand's_intrinsic_charge_e": -0.26, "ligand's_Bader_charge_e": -0.46, "electronic_energy_to_part_the_unrelaxed_fragments_kJ_per_mol": 344, "their_relaxation_afterwards_kJ_per_mol": {"the rest": -3, "the ligand": 0}}, "ceilings_on_the_rate": {"method": "A rough ceiling, as no path was searched: the equilibrium constant, times the rate at which the two products would rejoin if every collision of hard spheres 5 Å across did so, and at most kT/h. A barrier to rejoining, a change of spin or the need to line up makes the real rate lower, perhaps by powers of ten. It's the forward rate alone, in the high-pressure limit, so a small molecule at a reactor's pressure can be far slower, and a surface far faster. The rates aren't checked against measurements, and an error of 10 kJ/mol changes one 8-fold at 300 °C. The methods share their entropies, whose error can be tenfold too, and isn't in the spread.", "200 °C": {"log10_of_the_rate_per_s": {"ωB97M-V": -15.9, "PBE0-D3(BJ)": -17.0, "r²SCAN-D4": -16.2, "ωB97M(2)": -17.6, "CCSD(T)": -17.4}, "spread_across_methods_in_powers_of_ten": 1.7, "in_ωB97M-V": {"set_by": "the products' parting", "ΔH_kJ_per_mol": 296, "log10_of_the_prefactor_of_exp(−ΔH/RT)_per_s": 16.8}}, "300 °C": {"log10_of_the_rate_per_s": {"ωB97M-V": -10.2, "PBE0-D3(BJ)": -11.1, "r²SCAN-D4": -10.5, "ωB97M(2)": -11.7, "CCSD(T)": -11.5}, "spread_across_methods_in_powers_of_ten": 1.4, "in_ωB97M-V": {"set_by": "the products' parting", "ΔH_kJ_per_mol": 296, "log10_of_the_prefactor_of_exp(−ΔH/RT)_per_s": 16.7}}, "400 °C": {"log10_of_the_rate_per_s": {"ωB97M-V": -6.3, "PBE0-D3(BJ)": -7.0, "r²SCAN-D4": -6.5, "ωB97M(2)": -7.5, "CCSD(T)": -7.3}, "spread_across_methods_in_powers_of_ten": 1.2, "in_ωB97M-V": {"set_by": "the products' parting", "ΔH_kJ_per_mol": 295, "log10_of_the_prefactor_of_exp(−ΔH/RT)_per_s": 16.7}}}, "species": [{"species": "GeMe3I", "name": "iodotrimethylgermane", "formula": "C3H9GeI", "spin": "singlet", "starts_relaxed": {"by the learned potential": 16, "by DFT, until clearly higher": 1}, "in_PBE0-D3(BJ)": {"bonds_to_the_centre": [{"ligand": "Me", "count": 3, "distances_Å": {"Ge–C": 1.941}, "bond_order": 0.92, "relaxed_force_constant_N_per_m": 263, "ligand's_intrinsic_charge_e": -0.22}, {"ligand": "I", "count": 1, "distances_Å": {"Ge–I": 2.548}, "bond_order": 0.9, "relaxed_force_constant_N_per_m": 149, "ligand's_intrinsic_charge_e": -0.26}], "angles_degrees": {"C–Ge–C": [112], "C–Ge–I": [106, 107]}, "centre's_charge_e": {"intrinsic": 0.91, "Bader": 1.51}, "dipole_moment_D": 3.04, "highest_filled_level_eV": -7.14, "orbital_gap_eV": 6.7, "zero_point_energy_kJ_per_mol": 291.1, "entropy_at_298_K_J_per_mol_K": 400, "strongest_harmonic_infrared_bands_[cm⁻¹,km/mol]": [[235, 29], [619, 41], [848, 134], [857, 60], [1260, 32]], "atoms_Å": "Ge 0.000 0.000 0.000; C 0.074 0.156 1.933; H -0.537 -0.617 2.396; H 1.102 0.048 2.279; H -0.302 1.136 2.235; C 1.165 1.276 -0.887; H 0.825 2.292 -0.677; H 1.147 1.111 -1.964; H 2.187 1.161 -0.529; C -1.819 0.068 -0.676; H -2.424 -0.703 -0.201; H -2.252 1.047 -0.457; H -1.825 -0.091 -1.753; I 0.895 -2.316 -0.571"}}, {"species": "GeMe3", "name": "trimethylgermanium", "formula": "C3H9Ge", "spin": "doublet", "⟨S²⟩_in_ωB97M-V": 0.751, "starts_relaxed": {"by the learned potential": 16, "by DFT, until clearly higher": 1}, "in_PBE0-D3(BJ)": {"bonds_to_the_centre": [{"ligand": "Me", "count": 3, "distances_Å": {"Ge–C": 1.962}, "bond_order": 0.94, "relaxed_force_constant_N_per_m": 238, "ligand's_intrinsic_charge_e": -0.24}], "angles_degrees": {"C–Ge–C": [110]}, "centre's_charge_e": {"intrinsic": 0.71, "Bader": 1.12}, "centre's_intrinsic_spin_population": 0.85, "dipole_moment_D": 0.63, "highest_filled_level_eV": -5.24, "orbital_gap_eV": 3.33, "zero_point_energy_kJ_per_mol": 285.1, "entropy_at_298_K_J_per_mol_K": 354, "strongest_harmonic_infrared_bands_[cm⁻¹,km/mol]": [[592, 64], [840, 120], [3043, 33], [3132, 24], [3158, 20]], "atoms_Å": "Ge 0.000 0.000 0.000; C 1.305 0.403 -1.408; H 0.815 0.469 -2.379; H 1.784 1.363 -1.193; H 2.074 -0.368 -1.454; C -1.364 1.409 0.058; H -0.885 2.368 0.274; H -2.096 1.201 0.838; H -1.881 1.484 -0.898; C 0.912 -0.106 1.733; H 1.391 0.853 1.950; H 1.676 -0.882 1.718; H 0.201 -0.328 2.529"}}, {"species": "I", "name": "iodine atom", "formula": "I", "smiles": "[I]", "spin": "doublet", "⟨S²⟩_in_ωB97M-V": 0.753}], "run_times": ["search over shapes, conformers and spins, with the learned potential OrbMol-v2, 2 runs (13 to 14 atoms): 43 to 46 s each on 4 vCPUs (AMD EPYC).", "PBE0-D3(BJ) relaxations and vibrations, in the DFT code (14 atoms): 133 s on 8 vCPUs (AMD EPYC).", "single points in four functionals, with PBE0's charges and bond orders, in the DFT code (14 atoms): 75 s on 8 vCPUs (AMD EPYC).", "PBE0-D3(BJ) relaxations and vibrations, in the DFT code, 2 runs (1 to 13 atoms): 6 to 67 s each on 4 vCPUs (AMD EPYC).", "single points in four functionals, with PBE0's charges and bond orders, in the DFT code, 2 runs (1 to 13 atoms): 7 to 63 s each on 4 vCPUs (AMD EPYC).", "PBE0 single points without and with spin–orbit coupling, in the DFT code, 3 runs (1 to 14 atoms): 4 to 40 s each on 4 vCPUs (AMD EPYC).", "CCSD(T) in a triple-zeta basis, and MP2 in a quadruple-zeta one, in the DFT code, 2 runs (13 to 14 atoms): 81 to 96 s each on 16 vCPUs (AMD EPYC).", "CCSD(T) in a triple-zeta basis, and MP2 in a quadruple-zeta one, in the DFT code (1 atoms): 5 s on 4 vCPUs (AMD EPYC).", "PBE0-D3(BJ) single points of the two unrelaxed fragments, in the DFT code (13 atoms): 5 s on 4 vCPUs (AMD EPYC)."]}